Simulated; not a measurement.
{"formula": "VSe2", "space_group": "P-3m1", "property": "one free layer's structure and bands, and the energy to peel it off the crystal", "method": {"name": "r²SCAN+rVV10", "program": "dft", "known_error": "Layers with moments or a Hubbard U are all but untested against measurement, and in our tests of r²SCAN+rVV10 on others its exfoliation energies lay within the wide scatter of measurements for three crystals and 35% under the one measurement for a fourth, and of gapless layers only graphene has been compared, whose work function it put 0.3 eV too low."}, "notes": ["The layer's values leave out spin–orbit coupling.", "The free layer keeps the order of spins that it has within the crystal, and no other was tried.", "r²SCAN can give a metal moments that the real one lacks, so the layer's may be false, and so may the bands that it has with them.", "The shortest contact between the crystal's layers is Se–Se.", "The layer was relaxed with about 14 Å of vacuum between its images, keeping its symmetry, and wasn't tested for distortions or unstable vibrations. Its cell is converged to about 0.3% by its stress, with any steps made between relaxations in fixed cells.", "The space group and the ground state are the bulk crystal's, as are the sizes of the errors in the later notes, though their warnings about the method hold for the layer too.", "The remaining notes are on the crystal's structure and ground state.", "Without a U, r²SCAN+rVV10 can turn an insulating sulfide or selenide with moments into a metal, as r²SCAN did GaV₄S₈ in our tests, though most such metals had no gap in HSE06 either.", "r²SCAN+rVV10 can give a metal moments that are too large, or that the real one lacks, and can choose the wrong order."], "caution": "The crystal's structure or ground state is in some doubt; see the notes after the results.", "values": {"exfoliation_energy_meV_per_Å2": 22.7, "exfoliation_energy_meV_per_atom": 76, "layer_band_gap_eV": 0.0, "layer_states_at_fermi_level_per_eV_per_atom": 0.37, "layer_work_function_eV": 5.32, "layer_magnetic_order": "ferromagnetic", "layer_net_moment_μB_per_formula_unit": 1.06, "layer_thickness_between_outermost_nuclei_Å": 3.07, "layer_strain_when_freed_percent": -0.3, "layer_spacing_in_the_crystal_Å": 6.13, "shortest_contact_between_layers_Å": 3.64}, "structure": {"free_layer": {"layer_group_in_its_standard_setting": "p-3m1", "cell": {"a": 3.395, "b": 3.395, "gamma": 120.0}, "columns": ["element", "x", "y", "height_Å", "moment_within_its_sphere_μB"], "atoms": [["V", 0.0, 0.0, 0.0, 1.23], ["Se", 0.3333, 0.6667, -1.537, -0.13], ["Se", 0.6667, 0.3333, 1.537, -0.13]], "relaxed_in": "r²SCAN+rVV10"}, "bulk_crystal": {"cell": {"a": 3.407, "c": 6.127}, "sites": [["V", "1a", 0, 0, 0], ["Se", "2d", "1/3", "2/3", 0.2498]], "relaxed_in": "r²SCAN+rVV10", "starting_structure": "a calculated one from the Materials Project"}}, "ground_state": {"method": "r²SCAN+rVV10", "program": "dft", "energy_above_hull_meV_per_atom": 11, "magnetic_order": "ferromagnetic", "kind_of_order_is_decided_in_this_method": false}, "notes_on_the_results": {"notes": ["The remaining notes are on the crystal's structure and ground state.", "Another structure of this formula, one built by analogy with a form of TaSe₂, in space group R3m, lies 5 meV per atom below the crystal.", "The magnetic order is undecided, since the lowest states are too close to rank with confidence."]}, "run_times": {"this_property": ["r²SCAN+rVV10 single point, 6 runs (3 atoms, spin-polarised): from 17 s (256 k-points, cell with vacuum) to 2.3 min (2,816 k-points) on 4 vCPUs, summing to 5.9 min.", "r²SCAN+rVV10 single point (3 atoms, 2,816 k-points, spin-polarised): 9.0 min on 16 vCPUs (AMD EPYC).", "r²SCAN+rVV10 relaxation in a fixed cell, 3 runs (3 atoms, 256 k-points, spin-polarised, cell with vacuum): from 11 s to 22 s (both of those: 4 steps) on 16 vCPUs, summing to 46 s.", "r²SCAN+rVV10 single point with band energies (3 atoms, 256 k-points, bands at 168 k-points, spin-polarised, cell with vacuum): 7 s on 16 vCPUs (AMD EPYC).", "Together these used 3.0 vCPU-hours."]}}